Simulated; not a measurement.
{"formula": "Sr2CrO4", "space_group": "Pna2_1", "property": "surface energy and band edges", "of": {"face": "(1 0 1)", "terminations": ["SrO2, with Sr at 0.21 Å beneath it as cut", "SrO, with SrO at 0.25 Å, SrO at 0.78 Å, O at 1.27 Å, SrCrO3 at 1.51 Å, CrO at 1.74 Å, O at 2.00 Å, Cr at 2.13 Å and SrO2 at 2.38 Å beneath it as cut"]}, "method": {"name": "r²SCAN+U (U = 1 eV on Cr) on a slab, with HSE06 for the band edges that are marked so", "program": "dft"}, "notes": ["The slab's two sides differ, so its energy and stress are their means, and any pair of numbers is in the order of the terminations.", "The slab is bare and stoichiometric. A learned potential (PET-OMat) chose its cut and starting positions, from which r²SCAN+U relaxed it, with its middle held.", "The remaining notes are on the crystal's structure and ground state.", "In our tests on oxides, the gap in r²SCAN with a U missed measured ones by 0.5 eV on average, and was about as often too wide as too narrow.", "r²SCAN+U can choose the wrong magnetic order, or give one to a crystal that really has none."], "caution": "Some of these results are doubtful; see the notes after them.", "structure": {"cell": {"a": 14.157, "b": 5.809, "c": 10.014}, "sites": [["Sr", "4a", 0.0477, 0.2282, 0], ["Sr", "4a", 0.1199, 0.1908, 0.3641], ["Sr", "4a", 0.1301, 0.7219, 0.7755], ["Sr", "4a", 0.2048, 0.6903, 0.1389], ["Cr", "4a", 0.0245, 0.2755, 0.65], ["Cr", "4a", 0.2286, 0.6954, 0.4917], ["O", "4a", 0.0129, 0.054, 0.7671], ["O", "4a", 0.0302, 0.475, 0.22], ["O", "4a", 0.0453, 0.7798, 0.0056], ["O", "4a", 0.1225, 0.8422, 0.5258], ["O", "4a", 0.1386, 0.3634, 0.5996], ["O", "4a", 0.1997, 0.14, 0.135], ["O", "4a", 0.2061, 0.445, 0.9295], ["O", "4a", 0.2558, -0.0007, 0.8579]], "relaxed_in": "r²SCAN+U (U = 1 eV on Cr)", "starting_structure": "a measured one from the Crystallography Open Database", "slab": {"atoms": 168, "thickness_A": 24.5, "surface_cell": {"a": 5.81, "b": 17.34, "gamma": 90.0}}}, "values": {"mean_surface_energy_J_per_m2": null, "ionisation_energy_eV": null, "electron_affinity_eV": null}, "ground_state": {"method": "r²SCAN+U", "program": "dft", "energy_above_hull_meV_per_atom": 0, "magnetic_order": "antiferromagnetic", "kind_of_order_is_decided_in_this_method": false}, "notes_on_the_results": {"notes": ["The slab, or the cell that it's set against, may not have kept the crystal's state of spins and orbitals, since the slab has under a quarter of that cell's gap. So its figures are unreliable, and none is given as a value.", "The cut breaks 21.8 Sr–O (2.46 to 2.89 Å) and 1.0 Cr–O (2.55 Å) bonds per nm², besides 3.0 Sr–O (3.47 to 3.53 Å) contacts, for the two new faces together.", "In the slab's middle, the orbitals that have a U started from the crystal's own filling. Near its faces they went on from a thinner slab's, which had started from that too. The free atoms were slightly shaken. Some or all of the outer Cr ions ended in another filling than the crystal's. The outer ions' other fillings weren't searched, and one may lie lower.", "The remaining notes are on the crystal's structure and ground state.", "The magnetic order is undecided, since the lowest states are too close to rank with confidence."], "on_the_method": {"known_error": "None applies, since it gives no value."}}, "run_times": {"this_property": ["The learned potential PET-OMat, first guess at the structure, which DFT may not use (56 atoms): 22 s on 4 vCPUs (AMD EPYC).", "The learned potential PET-OMat, screening and relaxations of candidate slabs, 7 runs: from 9 s (at most 96 atoms) to 19 min (at most 200 atoms, 11 faces) on 16 vCPUs (AMD EPYC), summing to 29 min.", "r²SCAN+U relaxation in a fixed cell, 12 runs (spin-polarised): from 71 s (56 atoms, 16 k-points, 6 steps) to 13 min (168 atoms, 8 k-points, cell with vacuum, 7 steps) on 16 vCPUs, summing to 49 min.", "r²SCAN+U relaxation in a fixed cell (168 atoms, 21 k-points, spin-polarised, cell with vacuum, 6 steps): 43 min on 32 vCPUs (Intel Xeon).", "r²SCAN+U single point, 22 runs (spin-polarised): from 30 s (56 atoms, 6 k-points, cell with vacuum) to 17 min (56 atoms, 320 k-points) on 16 vCPUs, summing to 87 min.", "r²SCAN+U single point, 4 runs (spin-polarised, cell with vacuum): from 14 min (112 atoms, 60 k-points) to 30 min (168 atoms, 40 k-points) on 32 vCPUs, summing to 86 min.", "r²SCAN+U single point with band energies, 3 runs (spin-polarised): from 21 s (56 atoms, 8 k-points, bands at 1 k-point) to 8.9 min (112 atoms, 15 k-points, bands at 22 k-points, cell with vacuum) on 16 vCPUs (AMD EPYC), summing to 15 min.", "r²SCAN+U single point with band energies (168 atoms, 40 k-points, bands at 22 k-points, spin-polarised, cell with vacuum): 1.9 h on 32 vCPUs (Intel Xeon).", "HSE06 single point with band energies (56 atoms, 8 k-points, bands at 2 k-points, spin-polarised): 3.4 min on 32 vCPUs (Intel Xeon).", "HSE06 single point, 2 runs (56 atoms, 6 k-points, spin-polarised, cell with vacuum): 63 to 90 min each on 16 vCPUs (AMD EPYC).", "HSE06 single point (112 atoms, 8 k-points, spin-polarised, cell with vacuum): 8.5 h on 32 vCPUs (Intel Xeon).", "Together these used 492 vCPU-hours.", "These runs were for 5 cuts of its faces together."]}}